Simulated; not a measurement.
{"formula": "Ca3Sn2", "space_group": "P4/mbm", "property": "Mössbauer parameters", "of": {"nucleus": "119Sn"}, "method": {"name": "r²SCAN", "program": "dft", "known_error": "In our tests its isomer shifts missed 27 measured ones by 0.12 mm/s on average, and its splittings were typically a quarter off, and too large for tin(II)."}, "notes": ["The parameters are for atoms at rest. Velocities are for the γ ray of 23.87 keV. The splitting has the sign of eQVzz, for the excited level's tabulated quadrupole moment Q of −132 mb (Stone, IAEA, INDC(NDS)-0833, 2021).", "The hyperfine field rests on the calculated magnetic order, leaves out its orbital and dipolar parts, and isn't given as a value. At Sb in Pd₂MnSb it was 15% too large (Phys. Rev. C 13, OSTI 7362589).", "The isomer shift is against CaSnO₃ or SnO₂, from the density at the nucleus by a straight line that is fitted to the measured shifts of 27 sites. How well it ranks similar crystals hasn't been tested.", "Spin–orbit coupling is left out, which can move the gradients at and beside Sn. In our tests it moved some heavy elements' by next to nothing, and Bi's in Bi₂Se₃ by over half.", "The gradients are those of the magnetic state, whose order, uneven filling of the orbitals or slight distortion can give a site a gradient or an asymmetry that the structure's symmetry forbids.", "Where the asymmetry is near 1, the signs and Vzz's axis say little."], "caution": "The crystal's structure or ground state is in some doubt; see the notes after the results.", "values": {"sites": {"Sn": {"isomer_shift_mm_per_s": 1.96, "quadrupole_splitting_mm_per_s": 1.28, "Vzz_1e21_V_per_m2": -13.6, "asymmetry": 0.92, "Vzz_axis": "at right angles to c", "contact_hyperfine_field_T": null}}}, "structure": {"cell": {"a": 8.282, "c": 4.592}, "sites": [["Ca", "2a", 0, 0, 0], ["Ca", "4h", 0.1698, 0.6698, 0.5], ["Sn", "4g", 0.3757, 0.8757, 0]], "relaxed_in": "r²SCAN", "starting_structure": "a calculated one from the Alexandria database"}, "ground_state": {"method": "r²SCAN", "program": "dft", "energy_above_hull_meV_per_atom": 59, "magnetic_order": "ferromagnetic", "kind_of_order_is_decided_in_this_method": false}, "notes_on_the_results": {"notes": ["At Sn the calculation gives a contact hyperfine field of +7.7 T, counted as positive along the crystal's net spin moment.", "By Löwdin's projections, Sn's valence shell holds 1.45 s and 3.37 p electrons, of which the p orbital along the axis of Vzz holds 1.28 electrons, and the two across it 1.04 each on average. These counts move charge from anions to cations, so they compare only between sites with like neighbours, and to about 0.03 electron. In our tests such counts followed large changes of a gradient, but not always those of about 10%. In a few test crystals an s electron was worth about +3.6 mm/s of shift, and a p electron −0.4.", "The remaining notes are on the crystal's structure and ground state.", "Another structure of this formula, one built by analogy with a form of Ba₃Sn₂, in space group P4_32_12, lies 29 meV per atom below the crystal.", "DFT often gives a metal weak moments that the real one lacks, so this one's may not be real."]}, "run_times": {"this_property": ["r²SCAN single point with electric field gradients, 2 runs (10 atoms, spin-polarised): 25 s (576 k-points) and 1.8 min (1,200 k-points) on 16 vCPUs.", "r²SCAN single point (10 atoms, 300 k-points, spin-polarised): 32 s on 16 vCPUs (Intel Xeon).", "Together these used 43 vCPU-minutes."]}}